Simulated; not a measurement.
{"what": "The passage of one Ir atom through graphene with a trivacancy.", "series": ["Metals through graphene with a trivacancy (the metal changes)", "Ir through openings in graphene (the opening changes)"], "method": "Plane-wave PAW DFT in our DFT code, with a smooth cutoff about 570 eV, Gaussian smearing of 0.05 eV, a dipole correction and a search for lower electronic states at each minimum and top. Structures, and every value that names no other method, are from r²SCAN+rVV10 on a shifted 2×2 k-mesh, at its own lattice constant. The values of HSE06+rVV10, rev-vdW-DF2, RPBE are single points at those structures, and not their own minima or saddles. HSE06's rVV10 has our DFT code's own fitted damping. RPBE has no dispersion. Each value under energies includes the change that r²SCAN+rVV10 gave on a shifted 4×4 k-mesh. The periodic cell is neutral, with one guest, and the sheet free-standing, with no substrate, metal film or field. Energies are static, with no zero-point or thermal terms, and with collinear spin and no spin–orbit coupling.", "search": "The learned potential PET-MAD-S 1.6 proposed the structures: it dropped the atom on up to ten spots of each face (or of one, where they're alike) and put it at 16 random places in the sheet, all within 2.9 Å of the defect's middle. The minima and tops given here were then relaxed in r²SCAN+rVV10, with every atom free and the cell fixed, the tops by a climbing elastic band. The atom was also dropped into the widest channel in r²SCAN+rVV10 itself. The path is the lowest over all those hops, which may be joined through copies by symmetry. Hops that looked far lower than the highest weren't climbed. No path was tried on which the atom stays behind in place of one of the sheet's, so a lower route may exist.", "lab_check": "The barriers are unchecked, as we found no measured one for a metal's passage through a known opening. Against related measurements, mostly on supported sheets or bulk crystals, r²SCAN+rVV10 missed two of our marks. Taking a top under the free atom's energy plus 0.3 eV as passable, it gave 4 of 5 reported outcomes (3 of them inferred with DFT's help), but not the only one that was blocked, Au at bilayer silica. For K on graphene it gave a binding 46% (0.46 eV) stronger, and a height just over 7% lower, than those on graphite, against marks of 25% and 7%. It met our marks on 6 bond lengths in graphene's holes (1.2% off on average; 4 are EXAFS fits of N-doped carbon powders) and on adatoms' sites and magnetism (5 of 6 right, but not Co's site).", "known_errors": "The search can miss a lower path or minimum. A second one, with other random starts and twice the effort, moved 5 of 58 random cases' barriers by over 0.1 eV: one down by 0.4 eV (53%), and four up by 8 to 14%. Another learned potential led DFT to a barrier over 0.1 eV lower in 2 of 27 (by 4 to 5%), and to such a deeper minimum in 1 of 28 (by 7% of its binding). Cells about twice as large moved 10 barriers by 0.05 eV on average (1.5% of their mean, but 45% of the smallest), and their binding energies by up to 7%, though the cases that depend most on the k-mesh weren't among them. In 4 cases VASP, on the same structures, differed by up to 0.02 eV in the barrier (at most 8%) and up to 0.13 eV in the binding energy (29% of that one).", "definitions": "A minimum counts if the guest has pulled none of the sheet's atoms from its place and lies within 3.7 Å of the defect's axis, or else only where no other was found. A landing is the lowest such one that an atom dropped from that side relaxed into, which can lie within the sheet, or at which the proposed paths stopped at over 0.5 Å from the middle on that side, if the way from there has the same top. A barrier is the path's top over that landing, so it leaves out the energy to get away again afterwards. The binding energy is the free atom's and the empty sheet's, less that of the deepest minimum that counts, which needn't lie on the path. A height is over the sheet's middle plane, as that lies about the atom. The solid metal is fcc Ir.", "empty_sheet": {"cell": "C69", "unstrained_lattice_constant_A": 2.455, "faces_are_alike": true, "widest_straight_channel_radius_to_the_nuclei_A": 1.91, "buckling_A": 0.0, "cell_moment_muB": {"r²SCAN+rVV10": 1.0, "HSE06+rVV10": 1.0, "rev-vdW-DF2": 1.0, "RPBE": 1.0}, "about_the_moments": "On the finer k-mesh r²SCAN+rVV10 gives the cell 0.5 μB, so these moments, and the splitting of any levels, come partly from the coarser one.", "work_function_of_the_upper_face_eV": 4.8, "about": "This is the lowest form that was found from starts near the plain cut. One whose atoms have hopped to other sites could be lower.", "largest_move_as_the_opening_relaxed_A": 0.47}, "free_atom_moment_muB": {"r²SCAN+rVV10": 3.0, "HSE06+rVV10": 3.0, "rev-vdW-DF2": 3.0, "RPBE": 3.0}, "outcome": "From above the atom relaxes as far as it does from below, so no barrier was found on the way in. What holds it back is the depth of its minimum. In r²SCAN+rVV10 the opening holds the atom 8.5 eV more tightly than the perfect sheet does, so getting away costs more than passing.", "energies": {"barrier_from_above_eV": {"r²SCAN+rVV10": 0.0}, "binding_energy_eV": {"r²SCAN+rVV10": 9.69, "HSE06+rVV10": 9.67, "rev-vdW-DF2": 9.73, "RPBE": 8.31}, "deepest_minimum_over_the_solid_metal_eV": {"r²SCAN+rVV10": -2.11}, "deepest_minimum_over_an_adatom_on_the_perfect_sheet_eV": {"r²SCAN+rVV10": -8.5, "HSE06+rVV10": -8.5, "rev-vdW-DF2": -8.23, "RPBE": -7.66}}, "agreement": {"binding_energy": "The 4 functionals span 1.42 eV (15% of r²SCAN+rVV10's value), and agree on the sign."}, "landing_from_above": {"height_A": -0.0, "nearest_neighbours_A": {"C": [1.98, 2.03, 2.04, 2.32, 2.34]}, "guest_hirshfeld_moment_muB": 0.0, "guest_bader_charge_e": 0.72, "sheet_bonds_opened": ["C–C from 1.81 to 2.53 Å", "C–C from 1.84 to 2.53 Å"], "largest_move_of_a_sheet_atom_A": 0.67, "cell_moment_muB": {"r²SCAN+rVV10": 0.0, "HSE06+rVV10": 1.0, "rev-vdW-DF2": 0.0, "RPBE": 0.0}, "about_the_moments": "On the finer k-mesh r²SCAN+rVV10 gives the cell 0.45 μB, so these moments, and the splitting of any levels, come partly from the coarser one.", "work_function_of_the_upper_face_eV": 4.96}, "structures": {"about": "Cartesian positions in Å, from r²SCAN+rVV10, of the guest and of 24 of the sheet's atoms about its way.", "cell": [[14.728, 0.0, 0.0], [-7.364, 12.755, 0.0], [0.0, 0.0, 14.0]], "empty": ["C -1.23 2.19 0.00", "C 0.00 1.60 0.00", "C -1.24 3.63 0.00", "C 2.44 -4.03 0.00", "C 1.39 -1.63 0.00", "C 2.46 -2.60 0.00", "C 2.37 -0.11 0.00", "C 3.69 -0.62 0.00", "C 1.23 2.19 0.00", "C 2.40 1.37 0.00", "C 0.00 4.33 0.00", "C 1.24 3.63 0.00", "C 3.74 -2.02 0.00", "C 3.64 2.16 0.00", "C -3.69 -0.61 0.00", "C -2.44 -4.03 0.00", "C -3.74 -2.02 0.00", "C -2.46 -2.60 0.00", "C -2.38 -0.10 0.00", "C -3.65 2.17 0.00", "C -2.40 1.37 0.00", "C 0.00 -3.87 0.00", "C -1.38 -1.64 0.00", "C 0.00 -2.23 0.00"], "landing_from_above": ["Ir -0.01 -0.38 0.00", "C -1.21 2.34 0.00", "C 0.00 1.60 0.00", "C -1.22 3.74 0.00", "C 2.43 -4.13 0.00", "C 1.12 -2.08 0.00", "C 2.39 -2.70 0.00", "C 2.26 0.18 0.00", "C 3.54 -0.53 0.00", "C 1.20 2.34 0.00", "C 2.41 1.59 0.00", "C 0.00 4.46 0.00", "C 1.22 3.74 0.00", "C 3.61 -1.96 0.00", "C 3.65 2.27 0.00", "C -3.53 -0.53 0.00", "C -2.43 -4.13 0.00", "C -3.61 -1.97 0.00", "C -2.39 -2.70 0.00", "C -2.26 0.18 0.00", "C -3.65 2.27 0.00", "C -2.41 1.59 0.00", "C 0.00 -4.27 0.00", "C -1.12 -2.08 0.00", "C 0.00 -2.90 0.00"]}, "run_times": ["relaxation with r²SCAN+rVV10 in our DFT code (2 atoms): 4 s on 8 vCPUs (AMD EPYC).", "starting structures, relaxed by the learned potential PET-MAD-S 1.6 (69 atoms): 50 s on 4 vCPUs (AMD EPYC).", "r²SCAN+rVV10 relaxations in our DFT code, with searches for lower electronic states, 22 runs (69 to 70 atoms): 84 to 852 s each on 16 vCPUs (AMD EPYC).", "a search for resting places and paths, by the learned potential PET-MAD-S 1.6 (70 atoms): 183 s on 8 vCPUs (AMD EPYC).", "single points in our DFT code, with searches for lower electronic states, by r²SCAN+rVV10, rev-vdW-DF2, RPBE, 3 runs (1 to 70 atoms): 139 to 688 s each on 16 vCPUs (AMD EPYC).", "HSE06+rVV10 single point in our DFT code, started from r²SCAN+rVV10's, with searches for lower electronic states, 3 runs (1 to 70 atoms): 26 to 56 s each on one H200.", "r²SCAN+rVV10 relaxation of the solid metal in our DFT code (1 atoms): 9 s on 8 vCPUs (AMD EPYC)."]}